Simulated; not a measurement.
{"formula": "LiAgNpCl6", "space_group": "P-31c", "property": "Bader charges", "method": {"name": "r²SCAN+U (U = 1 eV on Np), with Bader's analysis of the density", "program": "our DFT code", "known_error": "In our tests on over 100 crystals, our DFT code's and VASP's mean charges of an element differed by 0.01 e in the median, and by about 0.3 e at most, in perchlorates, where our DFT code's match a calculation with all the electrons."}, "notes": ["A Bader charge is not an oxidation state: in a salt it's usually smaller, and in an alloy it also counts how the atoms share the space.", "Our own script averages the atoms' charges, and gives any maximum of the density on a bond between two like atoms of a non-metal or metalloid to those atoms.", "The values leave out spin–orbit coupling.", "The remaining notes are on the crystal's structure and ground state.", "The ground state's moments on neptunium are the spins alone, without the orbital moments that spin–orbit coupling brings. The real moments on neptunium, and their order, may be quite different, or they may vanish.", "With spin–orbit coupling a gap in r²SCAN+U is usually too narrow, so it needn't be nearer the real one than the gap without.", "r²SCAN+U can choose the wrong magnetic order, or give one to a crystal that really has none."], "caution": "The crystal's structure or ground state is in some doubt; see the notes after the results.", "values": {"mean_charges_e": {"Li": 0.92, "Ag": 0.69, "Np": 2.35, "Cl": -0.66}, "mean_basin_volumes_Å3": {"Li": 3.7, "Ag": 19.9, "Np": 18.4, "Cl": 30.6}}, "structure": {"cell": {"a": 6.576, "c": 12.093}, "sites": [["Li", "2c", "1/3", "2/3", 0.25], ["Ag", "2b", 0, 0, 0], ["Np", "2d", "2/3", "1/3", 0.25], ["Cl", "12i", 0.0044, 0.3489, 0.1287]], "relaxed_in": "r²SCAN+U (U = 1 eV on Np)", "starting_structure": "a calculated one from the Alexandria database"}, "ground_state": {"method": "r²SCAN+U", "program": "our DFT code", "energy_above_hull_meV_per_atom": 0, "magnetic_order": "ferromagnetic", "kind_of_order_is_decided_in_this_method": false}, "notes_on_the_results": {"notes": ["The remaining notes are on the crystal's structure and ground state.", "The magnetic order is undecided, since the lowest states are too close to rank with confidence."]}, "run_times": {"this_property": ["Our DFT code, r²SCAN+U single point with Bader charges (18 atoms, 108 k-points, spin-polarised): 30 s on 16 vCPUs (AMD EPYC)."]}}